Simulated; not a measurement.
{"formula": "C13H14FNO6", "space_group": "P-1", "property": "electric field gradients and quadrupole couplings", "method": {"name": "r²SCAN+rVV10", "program": "dft", "known_error": "In our tests on 74 crystals, 83 quadrupole couplings of various elements lay typically 10% from the measured ones, and within 25% four times in five, though small ones can be far off."}, "notes": ["The gradients are for atoms at rest. Vzz is the tensor's principal value of largest size. A coupling is the size of eQVzz/h, for the isotope's tabulated quadrupole moment Q (Stone, IAEA, INDC(NDS)-0833, 2021). A site's number counts its element's sites in the structure's order.", "Our tests had no ²H, and no ¹⁴N in a molecule. Where water or a CH₃, NH₃ or NH₄ group turns, a measured coupling is an average, and can be far smaller.", "The remaining notes are on the crystal's structure and ground state.", "In a crystal of molecules, the gap in r²SCAN+rVV10 was typically 35 to 45% narrower than by G₀W₀ in our tests."], "caution": "Some of these results are doubtful; see the notes after them.", "values": {"sites": {"C1": {"Vzz_1e21_V_per_m2": 5.5, "asymmetry": 0.06}, "C2": {"Vzz_1e21_V_per_m2": 3.22, "asymmetry": 0.84}, "C3": {"Vzz_1e21_V_per_m2": 4.33, "asymmetry": 0.09}, "C4": {"Vzz_1e21_V_per_m2": 3.15, "asymmetry": 0.86}, "C5": {"Vzz_1e21_V_per_m2": 0.96, "asymmetry": 0.51}, "C6": {"Vzz_1e21_V_per_m2": 1.91, "asymmetry": 0.91}, "C7": {"Vzz_1e21_V_per_m2": 2.94, "asymmetry": 0.24}, "C8": {"Vzz_1e21_V_per_m2": -2.75, "asymmetry": 0.93}, "C9": {"Vzz_1e21_V_per_m2": 3.79, "asymmetry": 0.11}, "C10": {"Vzz_1e21_V_per_m2": 3.34, "asymmetry": 0.32}, "C11": {"Vzz_1e21_V_per_m2": 3.3, "asymmetry": 0.09}, "C12": {"Vzz_1e21_V_per_m2": 5.3, "asymmetry": 0.13}, "C13": {"Vzz_1e21_V_per_m2": 0.82, "asymmetry": 0.23}, "H1": {"Vzz_1e21_V_per_m2": 2.71, "asymmetry": 0.08, "isotope": "2H", "quadrupole_coupling_size_MHz": 0.187, "highest_NQR_line_MHz": 0.144}, "H2": {"Vzz_1e21_V_per_m2": 2.68, "asymmetry": 0.08, "isotope": "2H", "quadrupole_coupling_size_MHz": 0.185, "highest_NQR_line_MHz": 0.142}, "H3": {"Vzz_1e21_V_per_m2": 2.82, "asymmetry": 0.03, "isotope": "2H", "quadrupole_coupling_size_MHz": 0.195, "highest_NQR_line_MHz": 0.148}, "H4": {"Vzz_1e21_V_per_m2": 2.83, "asymmetry": 0.09, "isotope": "2H", "quadrupole_coupling_size_MHz": 0.195, "highest_NQR_line_MHz": 0.151}, "H5": {"Vzz_1e21_V_per_m2": 2.82, "asymmetry": 0.03, "isotope": "2H", "quadrupole_coupling_size_MHz": 0.195, "highest_NQR_line_MHz": 0.147}, "H6": {"Vzz_1e21_V_per_m2": 2.85, "asymmetry": 0.04, "isotope": "2H", "quadrupole_coupling_size_MHz": 0.197, "highest_NQR_line_MHz": 0.15}, "H7": {"Vzz_1e21_V_per_m2": 2.89, "asymmetry": 0.05, "isotope": "2H", "quadrupole_coupling_size_MHz": 0.199, "highest_NQR_line_MHz": 0.152}, "H8": {"Vzz_1e21_V_per_m2": 2.79, "asymmetry": 0.04, "isotope": "2H", "quadrupole_coupling_size_MHz": 0.193, "highest_NQR_line_MHz": 0.146}, "H9": {"Vzz_1e21_V_per_m2": 2.91, "asymmetry": 0.06, "isotope": "2H", "quadrupole_coupling_size_MHz": 0.201, "highest_NQR_line_MHz": 0.154}, "H10": {"Vzz_1e21_V_per_m2": 2.77, "asymmetry": 0.04, "isotope": "2H", "quadrupole_coupling_size_MHz": 0.191, "highest_NQR_line_MHz": 0.145}, "H11": {"Vzz_1e21_V_per_m2": 2.69, "asymmetry": 0.09, "isotope": "2H", "quadrupole_coupling_size_MHz": 0.186, "highest_NQR_line_MHz": 0.144}, "H12": {"Vzz_1e21_V_per_m2": 2.84, "asymmetry": 0.02, "isotope": "2H", "quadrupole_coupling_size_MHz": 0.196, "highest_NQR_line_MHz": 0.148}, "H13": {"Vzz_1e21_V_per_m2": 2.72, "asymmetry": 0.09, "isotope": "2H", "quadrupole_coupling_size_MHz": 0.188, "highest_NQR_line_MHz": 0.145}, "H14": {"Vzz_1e21_V_per_m2": 2.83, "asymmetry": 0.04, "isotope": "2H", "quadrupole_coupling_size_MHz": 0.196, "highest_NQR_line_MHz": 0.149}, "O1": {"Vzz_1e21_V_per_m2": 14.5, "asymmetry": 0.29, "isotope": "17O", "quadrupole_coupling_size_MHz": 9.0, "highest_NQR_line_MHz": 2.66}, "O2": {"Vzz_1e21_V_per_m2": -13.9, "asymmetry": 0.03, "isotope": "17O", "quadrupole_coupling_size_MHz": 8.6, "highest_NQR_line_MHz": 2.58}, "O3": {"Vzz_1e21_V_per_m2": -21.6, "asymmetry": 0.71, "isotope": "17O", "quadrupole_coupling_size_MHz": 13.3, "highest_NQR_line_MHz": 3.7}, "O4": {"Vzz_1e21_V_per_m2": 15.1, "asymmetry": 0.37, "isotope": "17O", "quadrupole_coupling_size_MHz": 9.34, "highest_NQR_line_MHz": 2.73}, "O5": {"Vzz_1e21_V_per_m2": -22.3, "asymmetry": 0.64, "isotope": "17O", "quadrupole_coupling_size_MHz": 13.8, "highest_NQR_line_MHz": 3.88}, "O6": {"Vzz_1e21_V_per_m2": -14.7, "asymmetry": 0.08, "isotope": "17O", "quadrupole_coupling_size_MHz": 9.12, "highest_NQR_line_MHz": 2.73}, "N": {"Vzz_1e21_V_per_m2": -2.29, "asymmetry": 0.2, "Vzz_axis": "at 61° to its shortest bond (to O)", "isotope": "14N", "quadrupole_coupling_size_MHz": 1.13, "highest_NQR_line_MHz": 0.903}, "F": {"Vzz_1e21_V_per_m2": 30.1, "asymmetry": 0.02}}}, "structure": {"cell": {"a": 7.325, "b": 7.876, "c": 12.393, "alpha": 90.14, "beta": 75.78, "gamma": 67.83}, "sites": [["C", "2i", 0.0318, 0.3131, 0.3895], ["C", "2i", 0.0329, 0.1842, 0.7053], ["C", "2i", 0.1766, 0.6682, 0.2317], ["C", "2i", 0.2049, 0.4909, 0.2915], ["C", "2i", 0.186, 0.6661, 0.5643], ["C", "2i", 0.2063, 0.6318, 0.1075], ["C", "2i", 0.226, 0.4617, 0.0626], ["C", "2i", 0.2222, 0.761, 0.0314], ["C", "2i", 0.2511, 0.4245, 0.949], ["C", "2i", 0.2522, 0.7235, 0.9173], ["C", "2i", 0.2619, 0.5559, 0.8763], ["C", "2i", 0.3858, 0.0589, 0.6944], ["C", "2i", 0.468, 0.1568, 0.6025], ["H", "2i", 0.1064, 0.3157, 0.4553], ["H", "2i", 0.1233, 0.1874, 0.3326], ["H", "2i", 0.1863, 0.7764, 0.5117], ["H", "2i", 0.2197, 0.3544, 0.1162], ["H", "2i", 0.2561, 0.6775, 0.6307], ["H", "2i", 0.2603, 0.2921, 0.9183], ["H", "2i", 0.2661, 0.8269, 0.8625], ["H", "2i", 0.2779, 0.5341, 0.5135], ["H", "2i", 0.2814, 0.5272, 0.788], ["H", "2i", 0.3715, 0.9279, 0.4372], ["H", "2i", 0.3874, 0.9291, 0.6627], ["H", "2i", 0.3846, 0.1796, 0.5386], ["H", "2i", 0.4688, 0.0335, 0.7586], ["H", "2i", 0.459, 0.2887, 0.6356], ["O", "2i", 0.0291, 0.4707, 0.3261], ["O", "2i", 0.0573, 0.1001, 0.6182], ["O", "2i", 0.1134, 1.0123, 0.1632], ["O", "2i", 0.1761, 0.1751, 0.7555], ["O", "2i", 0.2891, 1.022, -0.0028], ["O", "2i", 0.3665, 0.3907, 0.3054], ["N", "2i", 0.2085, 0.9435, 0.0668], ["F", "2i", 0.325, 0.7245, 0.2495]], "relaxed_in": "r²SCAN+rVV10", "starting_structure": "a measured one from the Crystallography Open Database"}, "ground_state": {"method": "r²SCAN+rVV10", "program": "dft", "energy_above_hull_meV_per_atom": 338, "magnetic_order": "none"}, "notes_on_the_results": {"notes": ["By Löwdin's projections, N's p orbital along the axis of Vzz holds 1.13 electrons, and the two across it 1.06 each on average. These counts move charge from anions to cations, so they compare only between sites with like neighbours, and to about 0.03 electron. In our tests an imbalance of under 0.2 electron followed the gradient poorly.", "Where the asymmetry is near 1, Vzz's sign and axis say little.", "The remaining notes are on the crystal's structure and ground state.", "Its volume ends 6% smaller than in the measured structure from which it began. The calculation leaves out thermal and zero-point expansion."]}, "run_times": {"this_property": ["r²SCAN+rVV10 single point with electric field gradients (70 atoms, 75 k-points): 56 s on 16 vCPUs (Intel Xeon).", "r²SCAN+rVV10 single point (70 atoms, 75 k-points): 63 s on 16 vCPUs (Intel Xeon).", "Together these used 32 vCPU-minutes."]}}